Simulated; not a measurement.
{"formula": "K3B6O10Br", "space_group": "R3m", "property": "doping limits", "method": {"name": "r²SCAN supercells of the charged native defects, at one k-point, corrected for their size, and set against HSE06's band edges", "program": "VASP 6.6.1, with our DFT code for the band edges and the permittivity, and pydefect 0.10.1 for the correction", "known_error": "Where two crystals' limits differed by 0.75 eV or more, the one with the lower value had reached the higher measured carrier density in 26 of 26 p-type pairs, mostly against three oxides, and 36 of 47 n-type ones, and in wide gaps the limits can be too hopeful by 0.7 eV or more."}, "notes": ["The limits are from vacancies of K, B, O and Br; interstitial K, B, O and Br; the antisites O on K, O on B, Br on O, Br on K, Br on B, K on O, K on Br, B on O, B on Br and O on Br. Net charges are in brackets, with any spin. With its electrons paired, each is taken at its usual charges, or, if it has none, at growing charges of both signs, up to one that is too great for it, and beyond 4 only as far as its ions' full charges lead. Unpaired electrons are tried where one of those states has a level for them. A listed state needn't be the defect's stable one anywhere in the gap, and at a high charge may include carriers that the host traps beside it. The supercell has 80 atoms, and its images lie 10.1 Å apart. There, at one mean-value k-point, away from Γ, VASP relaxed 174 defect structures with PBEsol, and then, with r²SCAN, each defect's best at each charge that it held. A relaxation stops, often at its first step in the second functional, once it is predicted to gain under 4 meV more in the first or 8 meV in the second, and that gain is counted. One that runs out of steps may have up to 50 meV left. The size correction (after Kumagai and Oba) uses a static permittivity of 4.9 to 5.1 by axis.", "A limit is the Fermi level at which the first of these native defects costs nothing, and says nothing of whether a dopant dissolves or is shallow. The growth may be as rich in Br as the element is at 0 K, and isn't limited by the hot gas.", "The remaining notes are on the crystal's structure and ground state.", "The gap in r²SCAN is typically 20 to 30% too narrow, by our tests."], "caution": "Some of these results are doubtful; see the notes after them.", "values": {"host_band_gap_eV": 6.65, "p_type_limit_above_valence_band_eV": 0.63, "n_type_limit_below_conduction_band_eV": null, "growth_for_these_limits": "the best for each doping", "are_only_lower_bounds": true}, "structure": {"cell": {"a": 10.114, "c": 8.859}, "sites": [["K", "9b", 0.1527, 0.8473, 0], ["B", "9b", 0.1501, 0.8499, 0.5538], ["B", "9b", 0.2461, 0.7539, 0.3359], ["O", "3a", 0, 0, 0.6624], ["O", "9b", 0.2222, 0.7778, 0.4928], ["O", "18c", 0.1002, 0.4328, 0.2572], ["Br", "3a", 0, 0, 0.2205]], "relaxed_in": "r²SCAN", "starting_structure": "a measured one from the Crystallography Open Database"}, "ground_state": {"method": "r²SCAN", "program": "our DFT code", "energy_above_hull_meV_per_atom": 0, "magnetic_order": "none"}, "notes_on_the_results": {"notes": ["Aligned by the mean electrostatic potential, HSE06's valence-band top lies 0.49 eV below r²SCAN's, and its conduction-band bottom 0.23 eV above r²SCAN's, whose gap is 5.93 eV with the supercell's settings. The chemical potentials are bounded by the crystal's competing phases, calculated in our DFT code with r²SCAN at 0 K, and by O₂ at 1000 K and 1 bar, with free energies from CODATA and the NIST-JANAF tables. Any lower form of its own formula is ignored.", "p-type limit: 0.63 eV, counted from the valence-band top into the gap. With the Fermi level there, the Br vacancy (+) costs nothing. This is in the growth that favours p-type doping most, with chemical potentials, counted from the elements at 0 K, of −3.53 eV for K, −4.79 eV for B, −1.10 eV for O and −0.45 eV for Br, in equilibrium with O₂ gas at 1000 K and 1 bar, solid KBr from the Materials Project and solid K₅B₁₉O₃₁ from the Materials Project.", "In that growth, with the Fermi level at the valence-band top, the formation energies, in the order in which the donors would pin it, are −0.63 eV for the Br vacancy (+), 0.05 eV for the O vacancy (2+), 0.49 eV for K on Br (2+), 0.43 eV for interstitial Br (+), 1.71 eV for interstitial B (3+), 2.11 eV for K on O (3+), 1.60 eV for Br on O (2+, spin 1/2), 1.00 eV for interstitial K (+), 2.41 eV for Br on K (2+), 1.52 eV for Br on O (+), 7.99 eV for B on O (5+), 5.40 eV for B on O (3+), 1.87 eV for Br on K (+, spin 1/2), 3.81 eV for Br on B (2+), 7.98 eV for B on O (4+, spin 1/2), 4.19 eV for K on O (2+, spin 1/2), 4.53 eV for interstitial B (2+, spin 1/2), 8.32 eV for O on B (3+), 5.81 eV for B on Br (2+), 3.22 eV for the O vacancy (+, spin 1/2), 7.03 eV for O on B (2+, spin 1/2), 3.68 eV for O on K (+), 3.95 eV for K on Br (+, spin 1/2), 8.05 eV for B on O (2+, spin 1/2), 4.54 eV for Br on B (+, spin 1/2), 5.22 eV for O on B (+), 5.75 eV for K on O (+), 8.72 eV for B on O (+) and 9.08 eV for B on Br (+, spin 1/2). Where a defect costs more at a greater charge, by these energies it never takes that charge with the Fermi level in the gap. Around the Br vacancy (+), its 6 nearest K (at first 3.32 Å away) move about 0.2 Å outwards, its 10 nearest O (at first 3.91 to 4.00 Å away) move by under 0.05 Å on average, and its 3 nearest B (at first 3.95 Å away) move by under 0.05 Å on average.", "n-type limit: not settled, since a calculation gave no energy for interstitial O (2−), which might pin first. The structures that did settle put it at 1.35 eV or more, counted from the conduction-band bottom into the gap. With the Fermi level at that value, the K vacancy (−) costs nothing. This is with chemical potentials, counted from the elements at 0 K, of −1.10 eV for K, −0.15 eV for B, −4.37 eV for O and −2.88 eV for Br, in equilibrium with solid KBr from the Materials Project, solid K₂B₄O₇ from the Materials Project and solid B₆O from the Materials Project.", "In that growth, with the Fermi level at the conduction-band bottom, the formation energies, in the order in which the acceptors would pin it, are −1.35 eV for the K vacancy (−), −1.19 eV for the B vacancy (3−), −0.35 eV for Br on K (2−), −0.47 eV for O on K (3−), 2.42 eV for O on B (5−), 1.01 eV for O on K (2−, spin 1/2), 3.06 eV for O on B (4−, spin 1/2), 2.71 eV for B on O (3−), 2.03 eV for B on O (2−, spin 1/2), 2.32 eV for the B vacancy (2−, spin 1/2), 1.19 eV for the Br vacancy (−), 1.19 eV for interstitial Br (−), 4.02 eV for B on Br (3−, spin 1/2), 1.43 eV for O on Br (−), 4.33 eV for O on B (3−), 5.95 eV for K on Br (4−, spin 1), 6.02 eV for B on Br (4−), 8.02 eV for K on Br (5−, spin 1/2), 4.93 eV for K on Br (3−, spin 1/2), 3.39 eV for B on Br (2−, spin 1), 5.37 eV for K on O (3−), 2.01 eV for B on O (−), 4.19 eV for K on O (2−, spin 1/2), 4.61 eV for K on Br (2−), 2.67 eV for Br on K (−, spin 1/2), 5.35 eV for Br on B (2−), 7.23 eV for O on B (2−, spin 1/2), 3.73 eV for B on Br (−, spin 1/2), 3.81 eV for K on O (−), 3.91 eV for K on Br (−, spin 1/2), 4.25 eV for O on K (−), 8.56 eV for Br on B (−, spin 1/2) and 10.11 eV for O on B (−). Where a defect costs more at a greater charge, by these energies it never takes that charge with the Fermi level in the gap. For a lower form of O on B (5−), Br on B (4−), Br on B (3−) and a lower form of B on O (3−) there is only a rough estimate from PBEsol, by which each would pin the Fermi level later. Around the K vacancy (−), its 6 nearest O (at first 2.79 to 2.85 Å away) move about 0.05 Å outwards, its 3 nearest B (at first 3.14 to 3.40 Å away) move by under 0.05 Å on average, and its 2 nearest Br (at first 3.32 Å away) move about 0.15 Å outwards.", "HSE06 often falls short in a gap this wide. DD-RSH-CAM, a hybrid whose exact exchange follows the crystal's screening in r²SCAN, puts the band edges 8.8 eV apart, by our DFT code and without spin–orbit coupling. In oxides that is often 0.5 eV or more too wide. With its edges in place of HSE06's, the same defects would give a p-type limit of 2.05 eV. That can't be trusted across so large a difference, but the limits from HSE06 are probably too hopeful.", "The O vacancy (3+), interstitial K (2+), Br on K (4+), K on Br (4+), K on Br (3+), B on Br (4+) and B on Br (3+) are left out, since each doesn't hold that charge here, and takes electrons from the valence band or from distant atoms. Br on K (4−) is left out, since it doesn't hold that charge here, and gives electrons to the conduction band or to distant atoms. O on K (3+), Br on K (3+) and Br on B (4+) are left out, since each gave no energy, so a limit may in truth lie deeper in the gap. Whether a defect holds a charge was tested only in PBEsol or r²SCAN, so a state that is left out might be held with the Fermi level between r²SCAN's band edge and HSE06's. One of the runs for each of Br on K (2+), Br on K (4+), B on O (5+), B on Br (2+) and B on Br (4+) gave no usable energy, so a cheaper form may have been missed.", "A self-trapped hole in the perfect crystal, which isn't counted here, costs nothing with the Fermi level 0.72 eV above the valence-band top, so by this method it pins the Fermi level there first."]}, "run_times": {"this_property": ["Our DFT code, r²SCAN single point (20 atoms, 54 k-points): 11 s on 4 vCPUs (AMD EPYC).", "Our DFT code, HSE06 single point (20 atoms, 3×3×3 k-mesh): 18 s on 16 vCPUs (Intel Xeon).", "Our DFT code, r²SCAN single point with band energies (20 atoms, 100 k-points, bands at 4 k-points): 15 s on 4 vCPUs (Intel Xeon).", "Our DFT code, r²SCAN DFPT Γ-point phonons, permittivity and Born charges with their ground state (20 atoms, 54 k-points, further k-points of its own for the field's response): 35 s on 16 vCPUs (AMD EPYC).", "pydefect, finite-size charge corrections, 222 runs: 1 to 4 s each on 4 vCPUs, summing to 7.9 min.", "Our DFT code, r²SCAN DFPT permittivity and Born charges with their ground state (20 atoms, 54 k-points, further k-points of its own for the field's response): 7 s on 16 vCPUs (AMD EPYC).", "Our DFT code, RPA@r²SCAN dielectric matrix at one q-point with its ground state (20 atoms, 4 k-points, 1,091 empty bands, 150 eV screening cutoff): 12 s on 16 vCPUs (AMD EPYC).", "Our DFT code, DD-RSH-CAM single point (20 atoms, 3×3×3 k-mesh): 44 s on 16 vCPUs (Intel Xeon).", "Its runs, timed or not, include those on the perfect crystal, and any on an element, but not those behind its hull of competing phases."]}}